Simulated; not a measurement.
{"material": "amorphous B₆₄Al₂₀Mg₁₆ oxide", "family": "silicate glasses and oxynitrides", "design": {"base": "B", "second": "Al", "second_percent": 20, "third": "Mg", "third_percent": 16, "fourth": null, "fourth_percent": 0, "nitrogen": 0}, "nominal_atomic_percent": {"Al": 8.26, "B": 26.45, "Mg": 6.61, "O": 58.68}, "method": "One cell of this glass, which learned potentials quenched from the melt and DFT then relaxed. One cell's values scatter about the glass's. Springs kept the hot anions from pairing. So fast a quench leaves more disorder than a real glass has, and the composition may really crystallise or unmix. VASP then calculated the cells in r²SCAN+rVV10 at one k-point, without spin. A cell counts as relaxed if no force is over 0.15 eV/Å. A learned potential proposes how the ions follow a strain or a field, and directions in which it slides are pinned. That can leave one cell's modulus a fifth too high. The moduli are Voigt's averages, an upper bound. Neighbours are counted within 1.32 times the cation's usual distance to its three nearest anions, and their means are over the cations. The mean bond length averages each kind of bond's median. The formation energy is from the elements' crystals and molecules, whose runs had their own cutoff and k-meshes, with no correction. The electrons' responses are plain r²SCAN's. The spectrum is of independent electrons on a finer mesh, with the empty bands raised by HSE06's shift. Tauc's line is fitted where α is 30,000 to 200,000 per cm, and no gap is given where it ends well below the cells' lowest transitions. The index is at 633 nm, from ε∞ in a finite field, with that spectrum's dispersion.", "check_against_measurements": {"summary": "Against measurements on dense films and bulk glasses of oxides and oxynitrides, this method's mean error, and its root-mean-square error in a change, were: density 1% low and 5% (45 cases); Young's modulus 18% low and 21% (29 cases); index 1% high and 3% (34 cases); dielectric constant κ 3% low and 37% (76 cases); Tauc gap 13% low and 23% (31 cases, and 1 with no value). Over amorphous materials of all sorts, they were 1% high and 2% for 50 bond lengths, and 1% high and 13% for 53 coordination numbers. No formation energy or thermal conductivity was compared.", "properties": {"density": {"bar": "met", "least_change_taken_as_resolved": "12%"}, "Young's modulus": {"bar": "missed, with an error in a change of 21% (23% among films), against a bar of 11% and 64% for predicting no change", "least_change_taken_as_resolved": "26%"}, "refractive index": {"bar": "missed, with an error in a change of 4.1% among films, against a bar of 3.5% and 19% for predicting no change", "least_change_taken_as_resolved": "7%"}, "dielectric constant κ": {"bar": "missed, with an error in a change of 37% (45% among films), against a bar of 15% and 90% for predicting no change", "least_change_taken_as_resolved": "57%"}, "Tauc gap": {"bar": "missed, with an error in a change of 23%, against a bar of 9% and 39% for predicting no change", "least_change_taken_as_resolved": "26%"}, "mean bond length": {"bar": "missed, with an error in a change of 2.7% among films, against a bar of 2% and 22% for predicting no change", "least_change_taken_as_resolved": "4%"}, "mean coordination number": {"bar": "missed, with an error in a change of 13% (15% among films), against a bar of 10% and 69% for predicting no change", "least_change_taken_as_resolved": "17%"}}}, "atoms_in_the_cell": {"Al": 8, "B": 26, "Mg": 7, "O": 58}, "density_g_per_cm3": 2.105, "youngs_modulus_gpa": 52.967, "mean_coordination": 3.61, "mean_bond_length_angstrom": 1.618, "formation_energy_ev_per_atom": -2.732, "static_dielectric_constant": 4.483, "refractive_index": 1.49, "tauc_gap_ev": 6.901, "bulk_modulus_gpa": 34.422, "shear_modulus_gpa": 21.297, "electronic_dielectric_constant": 2.196, "hse06_gap_between_levels_at_gamma_ev": 6.315, "failures": [], "structure_from_the_learned_potential": {"cubic_cell_side_angstrom": 10.788, "positions_angstrom": {"Al": [[8.728, 9.42, 7.15], [5.803, 0.65, 3.789], [7.186, 9.569, 9.746], [0.346, 2.964, 10.113], [2.251, 5.884, 9.132], [10.233, 10.484, 9.708], [7.074, 6.096, 10.298], [8.94, 4.348, 4.123]], "B": [[4.937, 5.675, 3.648], [9.722, 1.025, 0.969], [0.794, 4.428, 3.32], [9.284, 3.329, 1.379], [1.001, 8.25, 9.633], [10.567, 10.018, 5.01], [1.649, 8.874, 4.04], [1.75, 5.448, 6.43], [4.338, 5.361, 10.614], [3.095, 4.721, 2.014], [2.853, 1.565, 0.195], [8.511, 0.451, 5.058], [6.333, 7.484, 4.579], [5.835, 8.618, 6.679], [1.345, 10.023, 7.861], [5.815, 9.93, 1.425], [6.146, 3.851, 5.008], [8.385, 7.537, 3.399], [4.316, 2.44, 2.026], [4.636, 1.919, 5.59], [8.137, 7.083, 8.578], [3.725, 10.053, 10.669], [0.195, 2.574, 4.797], [0.542, 4.013, 8.021], [8.364, 5.551, 1.985], [4.761, 9.396, 8.737]], "Mg": [[2.408, 0.698, 5.573], [2.189, 6.654, 3.623], [3.064, 3.775, 4.529], [8.18, 10.173, 2.647], [10.177, 1.485, 7.074], [2.799, 8.222, 6.806], [10.663, 8.792, 1.606]], "O": [[1.283, 8.289, 2.86], [9.67, 2.893, 4.83], [0.771, 4.495, 6.775], [5.748, 10.236, 9.049], [10.233, 1.298, 10.499], [0.384, 0.129, 8.265], [10.274, 9.335, 6.113], [6.978, 9.219, 6.872], [7.485, 0.71, 4.22], [4.641, 0.609, 5.117], [2.192, 6.337, 7.373], [3.421, 2.432, 5.851], [5.526, 7.78, 5.623], [3.945, 5.7, 9.363], [9.669, 10.535, 1.347], [6.972, 9.886, 0.691], [2.765, 0.229, 10.577], [8.604, 0.471, 6.415], [1.69, 5.018, 2.453], [5.82, 2.64, 5.586], [0.695, 1.657, 5.646], [5.322, 1.975, 2.784], [6.038, 10.009, 2.778], [5.641, 5.441, 0.205], [1.341, 8.716, 8.369], [10.068, 3.819, 0.442], [7.951, 5.759, 8.807], [2.334, 10.233, 6.997], [10.516, 5.115, 3.725], [3.838, 5.79, 2.86], [4.529, 9.905, 0.971], [9.053, 8.371, 2.629], [1.1, 3.166, 3.869], [8.68, 10.138, 8.972], [5.848, 6.665, 3.608], [3.749, 9.14, 9.623], [7.375, 4.316, 4.886], [3.305, 4.953, 0.663], [8.193, 6.133, 0.843], [1.413, 7.077, 10.076], [1.166, 4.467, 9.163], [1.847, 2.393, 10.76], [2.237, 5.419, 5.179], [8.385, 6.158, 3.224], [3.495, 3.431, 2.564], [7.253, 7.797, 9.562], [8.946, 7.739, 7.765], [2.512, 8.22, 4.845], [9.163, 2.007, 1.738], [8.527, 4.16, 2.242], [4.701, 8.697, 7.526], [0.226, 9.071, 10.44], [9.586, 10.707, 4.305], [4.045, 1.909, 0.803], [1.073, 10.094, 4.431], [5.024, 4.577, 4.5], [10.557, 2.926, 8.338], [7.581, 8.022, 4.415]]}}, "structure_relaxed_by_dft": {"cubic_cell_side_angstrom": 10.795, "positions_angstrom": {"Al": [[8.721, 9.439, 7.148], [5.798, 0.623, 3.806], [7.194, 9.585, 9.768], [0.35, 2.974, 10.125], [2.25, 5.895, 9.137], [10.23, 10.5, 9.717], [7.081, 6.13, 10.313], [8.946, 4.34, 4.139]], "B": [[4.951, 5.676, 3.642], [9.735, 1.031, 0.972], [0.802, 4.422, 3.342], [9.31, 3.339, 1.393], [0.992, 8.253, 9.635], [10.566, 10.035, 5.001], [1.642, 8.878, 4.042], [1.766, 5.446, 6.423], [4.343, 5.39, 10.621], [3.101, 4.726, 2.007], [2.855, 1.571, 0.189], [8.51, 0.468, 5.054], [6.339, 7.504, 4.576], [5.829, 8.637, 6.678], [1.334, 10.027, 7.856], [5.816, 9.924, 1.443], [6.155, 3.854, 5.02], [8.401, 7.552, 3.407], [4.317, 2.43, 2.021], [4.639, 1.921, 5.597], [8.15, 7.091, 8.58], [3.725, 10.051, 10.691], [0.199, 2.555, 4.81], [0.571, 3.999, 8.019], [8.381, 5.563, 1.99], [4.758, 9.384, 8.756]], "Mg": [[2.412, 0.699, 5.575], [2.198, 6.668, 3.61], [3.076, 3.78, 4.518], [8.185, 10.188, 2.647], [10.169, 1.489, 7.088], [2.794, 8.23, 6.81], [10.669, 8.801, 1.597]], "O": [[1.277, 8.295, 2.855], [9.678, 2.88, 4.834], [0.812, 4.465, 6.766], [5.744, 10.226, 9.078], [10.24, 1.308, 10.504], [0.37, 0.124, 8.269], [10.265, 9.345, 6.102], [6.976, 9.235, 6.874], [7.478, 0.724, 4.222], [4.641, 0.596, 5.14], [2.191, 6.34, 7.373], [3.415, 2.434, 5.836], [5.514, 7.817, 5.605], [3.949, 5.736, 9.367], [9.675, 10.542, 1.338], [6.978, 9.905, 0.705], [2.769, 0.23, 10.587], [8.605, 0.478, 6.416], [1.698, 5.015, 2.47], [5.824, 2.644, 5.599], [0.69, 1.631, 5.661], [5.297, 1.931, 2.795], [6.039, 9.988, 2.801], [5.645, 5.479, 0.213], [1.337, 8.715, 8.368], [10.089, 3.832, 0.452], [7.948, 5.768, 8.815], [2.328, 10.236, 6.994], [10.525, 5.103, 3.746], [3.849, 5.797, 2.852], [4.529, 9.908, 0.986], [9.068, 8.388, 2.633], [1.113, 3.156, 3.889], [8.677, 10.152, 8.977], [5.866, 6.664, 3.614], [3.746, 9.132, 9.647], [7.386, 4.325, 4.901], [3.307, 4.962, 0.656], [8.208, 6.135, 0.841], [1.406, 7.079, 10.084], [1.184, 4.467, 9.164], [1.845, 2.4, 10.774], [2.256, 5.426, 5.168], [8.404, 6.171, 3.231], [3.506, 3.432, 2.559], [7.27, 7.816, 9.583], [8.947, 7.758, 7.76], [2.497, 8.218, 4.853], [9.195, 2.014, 1.756], [8.543, 4.168, 2.252], [4.697, 8.697, 7.537], [0.215, 9.081, 10.438], [9.582, 10.723, 4.295], [4.056, 1.917, 0.786], [1.07, 10.106, 4.426], [5.034, 4.568, 4.486], [10.581, 2.92, 8.345], [7.594, 8.035, 4.424]]}}, "run_times": ["melt and quench on the learned potential PET-MAD-S 1.6 (with VASP's single points, to correct its pressure), 6 runs (97 to 102 atoms): 4,592 to 4,850 s each on 4 vCPUs (AMD EPYC).", "r²SCAN+rVV10 relaxation in VASP, 6 runs (97 to 102 atoms): 261 to 465 s each on 16 vCPUs (AMD EPYC).", "r²SCAN response to a field in VASP, 4 runs (97 to 102 atoms): 916 to 1,209 s each on 16 vCPUs (AMD EPYC).", "r²SCAN+rVV10 force constants in VASP, 4 runs (97 to 102 atoms): 454 to 2,286 s each on 16 vCPUs (AMD EPYC, Intel Xeon).", "r²SCAN+rVV10 elastic constants in VASP, 5 runs (97 to 102 atoms): 684 to 1,488 s each on 16 vCPUs (AMD EPYC, Intel Xeon).", "HSE06 levels in VASP, 4 runs (97 to 102 atoms): 78 to 155 s each on 16 vCPUs (AMD EPYC, Intel Xeon).", "r²SCAN optical spectrum in VASP, 4 runs (97 to 102 atoms): 231 to 374 s each on 16 vCPUs (AMD EPYC).", "r²SCAN response to a field in VASP (again, by damped steps, as the Born charges had missed their sum rule) (97 atoms): 844 s on 16 vCPUs (Intel Xeon).", "r²SCAN+rVV10 elastic constants in VASP, with no result: 898 s on 16 vCPUs (Intel Xeon)."]}